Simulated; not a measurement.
{"formula": "BiVO4", "space_group": "I4_1/a", "property": "relaxed structure and ground state", "method": {"name": "PBE+D3", "program": "dft", "in_general": "The crystal is relaxed with density functional theory in a plane-wave PAW code, using PBE+D3, with spin. That is PBE, a GGA functional, with the D3(BJ) correction for dispersion forces. DFT starts from a learned potential's guess (PET-MAD or PET-OMat) where that lies near the starting structure, and from the starting structure too where the guess goes far. A few collinear magnetic orders are tried wherever a moment survives, and the relaxation keeps the starting symmetry unless such an order lowers it. All this is at 0 K, for perfectly ordered crystals, without zero-point energy, spin–orbit coupling or a Hubbard U.", "caveats": ["Spin–orbit coupling, which is left out, may narrow this gap. In our tests on 266 insulators with bismuth, pooled over methods from PBE and r²SCAN to hybrids and G₀W₀, it took 0.45 eV off the gap in the median, and up to 1.7."]}, "values": {"volume_Å3_per_atom": 12.82, "density_g_per_cm3": 6.99, "formation_energy_eV_per_atom": -1.987, "band_gap_eV": 2.14, "least_direct_gap_eV": 2.2, "magnetic_order": "none"}, "structure": {"origin_choice": 2, "cell": {"a": 5.134, "c": 11.67}, "sites": [["Bi", "4a", 0, 0.25, 0.125], ["V", "4b", 0, 0.25, 0.625], ["O", "16f", 0.1394, -0.0006, 0.2962]], "relaxed_in": "PBE+D3", "starting_structure": "a calculated one from the Materials Project", "before_relaxation": {"space_group": "I4_1/a", "origin_choice": 2, "cell": {"a": 5.122, "c": 11.592}, "sites": [["Bi", "4a", 0, 0.25, 0.125], ["V", "4b", 0, 0.25, 0.625], ["O", "16f", 0.141, 0, 0.2959]]}}, "measured": ["Measured at 295 K, in space group C2/c: a = 7.247 Å, b = 11.697 Å, c = 5.090 Å and β = 134.22° (Sleight et al., Materials Research Bulletin, 1979; COD 9013437). The relaxed volume is 0.5% smaller. The relaxed crystal is more symmetric than the measured one: its cell's shape differs by strains of up to 1.1%, and its atoms are displaced by up to 0.10 Å."], "notes_on_the_results": {"notes": ["Relaxed BiVO₄: space group I4_1/a, 12 atoms in the primitive cell, 12.82 Å³ per atom, 6.99 g/cm³", "Neighbours: Bi has 8 O (4 at 2.44 and 4 at 2.48 Å) [BiO₈ triangular dodecahedron]. V has 4 O at 1.73 Å [VO₄ tetrahedron, angles 106 to 116°]. O has 1 V at 1.73 Å and 2 Bi at 2.44 and 2.48 Å. The shortest Bi–V distance is 3.63 Å, Bi–Bi 3.89 Å and V–V 3.89 Å.", "Formation energy: −1.987 eV per atom, from rhombohedral Bi (space group R-3m), bcc V (space group Im-3m) and O₂ molecules.", "Magnetism: no moments survive from a start with parallel spins.", "Band gap (PBE+D3): 2.14 eV, indirect, from a point near k = (0.31, 0.36, 0) to a point near k = (0.09, 0.5, 0). The least direct gap is 2.20 eV, at a point near k = (0.11, 0.46, 0). Spin–orbit coupling, which is left out, may narrow this gap. In our tests on 266 insulators with bismuth, pooled over methods from PBE and r²SCAN to hybrids and G₀W₀, it took 0.45 eV off the gap in the median, and up to 1.7. Here k is in the reciprocal axes of the conventional cell."]}, "run_times": {"this_calculation": ["The learned potential PET-OMat, first guess at the structure, which DFT may not use (12 atoms): 10 s on 4 vCPUs (AMD EPYC).", "PBE+D3 single point, 2 runs (12 atoms): 9 s (75 k-points, spin-polarised) and 9 s (256 k-points) on 4 vCPUs (AMD EPYC).", "PBE+D3 relaxation (12 atoms, 75 k-points, 6 steps): 9 s on 4 vCPUs (AMD EPYC).", "PBE+D3 single point with band energies, 3 runs (12 atoms, 75 k-points): from 10 s (bands at 82 k-points) to 11 s (bands at 45 k-points) on 4 vCPUs, summing to 32 s.", "s-dftd3, D3 dispersion energies at several volumes (12 atoms): 1 s on 4 vCPUs (AMD EPYC).", "Together these used 4.7 vCPU-minutes."]}}